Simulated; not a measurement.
{"formula": "MoFe2Rh5", "space_group": "I4/mmm", "property": "altermagnetism and spin splitting", "method": {"name": "r²SCAN", "program": "dft", "known_error": "Its classing of a given order agreed with a second analysis for all 137 antiferromagnets in our tests, so it is as sure as the calculated order and structure."}, "notes": ["In the calculated order, spins are opposed in all of the Fe–Fe pairs at 2.74 Å and in none at 3.87 Å. The real crystal's pattern can be another.", "The remaining notes are on the crystal's structure and ground state.", "r²SCAN puts the magnetic metals Cr, Fe and Co too low in energy beside many of their compounds, so one that has been made can seem unstable, most of all where that element is among its competing phases.", "r²SCAN can give a metal moments that are too large, or that the real one lacks, and can choose the wrong order."], "caution": "The crystal's structure or ground state is in some doubt; see the notes after the results.", "structure": {"cell": {"a": 3.87, "c": 14.517}, "sites": [["Mo", "2a", 0, 0, 0], ["Fe", "4e", 0, 0, 0.2523], ["Rh", "2b", 0, 0, 0.5], ["Rh", "8g", 0, 0.5, 0.129]], "relaxed_in": "r²SCAN", "starting_structure": "a calculated one from the Alexandria database"}, "values": {"is_altermagnet": false, "largest_spin_moment_within_a_sphere_μB": 3.26}, "ground_state": {"method": "r²SCAN", "program": "dft", "energy_above_hull_meV_per_atom": 77, "magnetic_order": "antiferromagnetic"}, "notes_on_the_results": {"notes": ["It isn't an altermagnet, since an inversion takes one spin's atoms to the other's, which makes the two spins' bands the same at every k-point. None of the orders that were searched is one.", "The remaining notes are on the crystal's structure and ground state.", "Against the structure on which the magnetic orders were first compared, the lowest one's relaxation strains the crystal by up to 1.2%."]}}